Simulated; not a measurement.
{"property": "capture of carriers at a defect's level", "host": "monoclinic ZrO₂", "formula": "ZrO2", "space_group": "P2_1/c", "defect": "an interstitial H", "symbol": "H_i", "level": "(0/-1)", "method": "Every value is calculated by DFT, and not measured, in our plane-wave PAW DFT code. Each is under its method's name: the screened hybrid HSE06; DD-r²SCAN, which is r²SCAN with a share of 1/ε∞ = 0.206 of unscreened exact exchange; the middle-range hybrid HISS; or plain r²SCAN, whose gap is too narrow. The cell has 144 sites, on r²SCAN's lattice, with one mean-value k-point and smooth cutoffs centred on 510 eV (HSE06 and HISS) and 540 eV (DD-r²SCAN and r²SCAN). Each charge's start came from a search of many sites, shapes and spins in r²SCAN and HSE06, on an earlier build. HSE06 relaxed those starts. To find two states that a downhill path joins, one charge's structure is then given the other charge and relaxed. Each method relaxed both states at those spins, and followed each along the line through the minima, with closed shells kept unpolarised. Lower electronic states were searched for at both minima's structures, and not at the other points. The points take a looser SCF tolerance than the default, which moved a test's energy by under 0.2 meV. Where the carrier leaves its orbital on the defect, the difference of the two curves is extended as a straight line. Levels have Kumagai and Oba's correction (Phys. Rev. B 89, 195205), and count from that method's own band edges. The ions beyond the cell are added, as a second vibration that a point charge displaces, to the relaxation energies, Huang–Rhys factors, light, barriers and cross-sections. Cross-sections follow Alkauskas, Yan and Van de Walle (Phys. Rev. B 90, 075202), on each method's anharmonic curves. All take HSE06's electron–phonon coupling with the bands within 26 meV of the edge, uncorrected for the cell's charge, and a point charge's Sommerfeld factor at HSE06's harmonic mean mass. That analysis is by our own code. There is no spin–orbit coupling, dispersion term, vibrational entropy or narrowing of the gap by vibrations.", "lab_check": {"result": "This kind missed most of the marks that were set before it was compared with measurements. Only its levels passed. The figures are HSE06's, mostly for Si, Ge and GaN, and no gate oxide or silicon nitride was checked.", "levels": "Passed in HSE06 and DD-r²SCAN, and missed in the other two. 55 of 57 were found, and missed by 0.13 eV on average (10% of the gap), and by up to 0.67. DD-r²SCAN's missed by 0.13, HISS's by 0.18 and r²SCAN's by 0.28. Differences within a host missed by 0.14 eV, which is 90% of their mean size, though those over 0.2 eV had the right sign in 93% of pairs. The only three in oxides (Ga₂O₃ and ZnO) were all about 0.4 eV too shallow (34 to 71% of their depth). HSE06's gaps of GaN and AlN are 8% too narrow, and the other hybrids' 5 to 16% too wide. Oxides' gaps may be further off.", "relaxation_energies": "Missed. 20 were too large by 0.17 eV on average (53% of the measured mean), as an offset and not a factor, and the other hybrids' were larger still. In GaN about 0.07 eV of that comes from how the measured ones are defined. Changes within a host were good to 28%, and those over 0.1 eV had the right sign in 96% of pairs. Ten phonon energies were 37% too low, largely as they leave out the ions beyond the cell.", "light": "Missed. All 16 energies were too low, by 0.45 eV on average (17%; DD-r²SCAN's missed by 12% and HISS's by 11%) and by up to 1.3 in ZnO, though changes over 0.2 eV within a host all had the right sign. Ten widths in GaN were within 11% on average, but their order was unreliable.", "cross_sections": "Missed badly. 30 of 44 got a value. The 16 that release under three times their relaxation energy were off by a median factor of 10, and by up to 10⁵. The other 14 were off by a median factor of about 6,000, and by up to 10¹⁰ or more, nearly all too low, as were all 7 at attractive centres.", "barriers": "Missed. The cross-sections' own had a value for only 11, which missed by 0.02 eV on average, or as much as their size. Of the 16 classical barriers on the curves, 8 were under 0.1 eV, and the rest were 0.12 to 2.3 eV. So a high barrier or a small cross-section here doesn't show that the real capture is slow."}, "known_error": "A random sample, of 69 levels of 25 defects, was repeated in HSE06 in a cell about twice as large, at one k-point. In gaps over 2 eV the levels moved by 0.3% of the gap on average, the relaxation energies by 1.5% of their mean and the barriers by 5% of theirs. In narrower gaps those were 1.3%, 7% and 27%, the last mostly in a few cases. Cross-sections typically moved under twofold, but at worst by over 10⁵ (in Ge). By the later, fuller set of those repeats, about one in nine distances between the minima, and one in seven Huang–Rhys factors, moved by 10% or more. Searching 26 crossings in all coordinates changed their barriers by about 20% of their mean, and lowered 5 by over 0.1 eV. In a small cell, VASP's HSE06 repeated 172 sums of the two relaxation energies to 0.3% of their mean in the wider gaps, and to 0.5% in the narrower. In one more it ended in another electronic state, and was 55% higher. A barrier that rests on an extended curve is rough. Searching 61 defects again, with three times the random moves, found a lower state at 7 of their 183 stable charges (4%).", "definitions": "Q is the mass-weighted distance along the straight line from the higher charge's minimum (x = 0) to the lower's (x = 1). A charge's relaxation energy is its energy at the other's structure above its own minimum. Its phonon energy is from the cell's curvature along Q about that minimum, and its Huang–Rhys factor counts the phonons in its relaxation. A barrier on the curves is the least classical energy at which the two states meet, with the carrier at its band's edge. Tunnelling or a crossing off the line can make a real activation energy far lower, and a repulsive centre's field adds to it. Marcus's is (released − λ)²/4λ, for the mean relaxation energy λ, where the two are within twofold. A capture is inverted if it releases more than the final charge's relaxation energy. Light's energies are vertical ones, between the level and that band's edge. They're given where they lie in the gap and both charges keep the carrier on the defect, and don't show that it glows. A width is at half height, for a Gaussian. It takes one vibration along the line for all those in the cell, and so is narrower than they would give wherever soft and stiff ones both take part. A cross-section is for direct capture by many phonons alone, into one final structure, and is the coefficient over √(3kT/m), with the density-of-states mass. It leaves out capture through excited or hydrogen-like states, other vibrations, Auger capture and light, so a real one can be far larger. The carrier is taken to be in its band, though many oxides trap holes by themselves. A host's atom between the sites, with an empty site beside it, has sometimes just swung aside by about 1 Å, with its bonds whole. A small v is a vacancy.", "notes_with_values_in_HSE06_unless_they_name_another_method": ["In this host HSE06 traps a hole with no defect, about 0.18 eV from its band's edge. So a defect binds one only by as much as its level is deeper than that.", "Some of these results are doubtful; see the notes after them."], "band_gap_eV": {"HSE06": 5.29, "DD-r²SCAN": 6.01, "HISS": 6.14, "r²SCAN": 4.15}, "level_above_valence_band_eV": {"HSE06": 2.56, "DD-r²SCAN": 3.0, "HISS": 3.18, "r²SCAN": 1.89}, "distance_between_the_minima_u½Å": {"HSE06": 2.88, "DD-r²SCAN": 2.89, "HISS": 2.91, "r²SCAN": 2.9}, "longest_move_of_an_atom_Å": {"HSE06": 0.59, "DD-r²SCAN": 0.57, "HISS": 0.67, "r²SCAN": 0.51}, "part_of_each_relaxation_energy_from_ions_beyond_the_cell_eV": 0.27, "states": [{"charge": 0, "net_spin_μB": 1, "structure_in_HSE06": "One H lies between the sites, with 1 O at 1.79 Å and 1 Zr at 2.16 Å.", "relaxation_energy_eV": {"HSE06": 1.57, "DD-r²SCAN": 1.67, "HISS": 1.8, "r²SCAN": 1.42}, "phonon_energy_meV": {"HSE06": 36, "DD-r²SCAN": 37, "HISS": 39, "r²SCAN": 34}, "Huang_Rhys_factor": {"HSE06": 39.0, "DD-r²SCAN": 41.0, "HISS": 42.0, "r²SCAN": 37.0}}, {"charge": -1, "net_spin_μB": 0, "structure_in_HSE06": "One H lies between the sites, with 2 Zr at 1.99 to 2.04 Å and 4 O at 2.15 to 2.26 Å.", "relaxation_energy_eV": {"HSE06": 1.94, "DD-r²SCAN": 1.99, "HISS": 2.04, "r²SCAN": 1.85}, "phonon_energy_meV": {"HSE06": 48, "DD-r²SCAN": 49, "HISS": 52, "r²SCAN": 46}, "Huang_Rhys_factor": {"HSE06": 38.0, "DD-r²SCAN": 38.0, "HISS": 37.0, "r²SCAN": 38.0}}], "electron_capture": {"reaction": "H_i(0) + e⁻ → H_i(-1)", "centre": "neutral", "energy_released_eV": {"HSE06": 2.73, "DD-r²SCAN": 3.01, "HISS": 2.96, "r²SCAN": 2.26}, "barrier_on_the_curves_eV": {"r²SCAN": 0.03}, "Marcus's_barrier_eV": {"HSE06": 0.14, "DD-r²SCAN": 0.19, "HISS": 0.14, "r²SCAN": 0.06}, "emitted_light_eV": {"HSE06": 0.79, "DD-r²SCAN": 1.02, "HISS": 0.91, "r²SCAN": 0.41}, "its_width_at_0_K_eV": {"HSE06": 0.63, "DD-r²SCAN": 0.64, "HISS": 0.63}, "absorbed_light_that_frees_the_carrier_eV": {"HSE06": 4.3, "DD-r²SCAN": 4.68, "HISS": 4.75, "r²SCAN": 3.68}, "direct_multiphonon_cross_section_at_300_K_cm²": {"HSE06": 2.2e-16, "DD-r²SCAN": 3.4e-17, "HISS": 7.6e-17, "r²SCAN": 2.2e-15}, "its_range_among_the_hybrids_in_decades": 0.8, "in_HSE06": {"coupling_eV_per_u½Å": 0.013, "coupling_taken_at": "H_i(-1)", "Sommerfeld_factor_at_300_K": 1.0, "coefficient_at_300_K_cm³_per_s": 1.5e-09, "cross_section_cm²": {"150 K": 1.5e-16, "450 K": 3.3e-16}, "its_activation_energy_near_300_K_eV": 0.02}}, "hole_capture": {"reaction": "H_i(-1) + h⁺ → H_i(0)", "centre": "attractive", "energy_released_eV": {"HSE06": 2.56, "DD-r²SCAN": 3.0, "HISS": 3.18, "r²SCAN": 1.89}, "barrier_rests_on_an_extended_curve_in": "r²SCAN", "barrier_on_the_curves_eV": {"r²SCAN": 0.07}, "Marcus's_barrier_eV": {"HSE06": 0.09, "DD-r²SCAN": 0.19, "HISS": 0.21, "r²SCAN": 0.01}, "emitted_light_eV": {"HSE06": 0.99, "DD-r²SCAN": 1.33, "HISS": 1.38, "r²SCAN": 0.47}, "its_width_at_0_K_eV": {"HSE06": 0.58, "DD-r²SCAN": 0.6, "HISS": 0.63}, "absorbed_light_that_frees_the_carrier_eV": {"HSE06": 4.5, "DD-r²SCAN": 4.99, "HISS": 5.22, "r²SCAN": 3.74}, "doubts_on_the_cross_section": "With the coupling at H_i(-1) instead, HSE06 gives 5.1e-18 cm². An attractive centre often captures much faster through its hydrogen-like states. A value over 1.3e-14 cm² passes what s-wave scattering allows at 300 K, so it only shows that the capture is very fast.", "direct_multiphonon_cross_section_at_300_K_cm²": {"HSE06": 8.4e-16, "DD-r²SCAN": 2e-17, "HISS": 2e-17, "r²SCAN": 6.6e-14}, "its_range_among_the_hybrids_in_decades": 1.6, "in_HSE06": {"coupling_eV_per_u½Å": 0.026, "coupling_taken_at": "H_i(0)", "Sommerfeld_factor_at_300_K": 13.0, "coefficient_at_300_K_cm³_per_s": 5.4e-09, "cross_section_cm²": {"150 K": 8.6e-16, "450 K": 1.3e-15}, "its_activation_energy_near_300_K_eV": 0.02}}, "agreement_between_methods": {"the_level_lies": {"in the gap's lower half": "HSE06, DD-r²SCAN and r²SCAN", "in the gap's upper half": "HISS"}, "the_lower_barrier_on_the_curves_is": {"the electron's": "HSE06, DD-r²SCAN and HISS", "neither, within 0.05 eV or both too high": "r²SCAN"}, "the_electron's_capture_is": {"inverted": "HSE06, DD-r²SCAN, HISS and r²SCAN"}, "the_hole's_capture_is": {"inverted": "HSE06, DD-r²SCAN, HISS and r²SCAN"}, "range_of_λ_among_the_hybrids_as_percent_of_its_mean": 9}, "atoms_in_HSE06": {"orbital_that_takes_the_carrier": "By Löwdin's projections at x = 0.4 and one k-point, which can make like atoms differ, it has 39% on H1 (mostly s), 15% on Zr1 (mostly d), 12% on O1 (mostly p) and 6% on O3 (mostly p), and 1% on the half of the atoms that is furthest from the defect.", "bonds_and_near_distances_that_change_most_Å_from_0_to_-1": ["Zr4–H1 2.991 → 2.432", "Zr2–H1 2.498 → 1.995", "O5–Zr5 2.253 → 2.099", "Zr2–O9 2.147 → 2.277", "Zr2–O8 2.255 → 2.381", "Zr1–H1 2.158 → 2.037"], "columns": "atom | place at x = 0, in Å from the defect's middle | move to x = 1, in Å | moments at x = 0 and 1, in μB | Bader charges likewise", "nearest_atoms": ["H1 | 0.00 0.00 0.00 | -0.52 0.26 -0.13 | 0.38 0.00 | -0.03 -0.50", "O1 | 0.71 0.86 -1.40 | 0.17 0.15 -0.19 | 0.15 0.00 | -1.30 -1.33", "Zr1 | -0.94 0.16 1.94 | -0.01 0.01 -0.08 | 0.14 0.00 | 2.68 2.66", "O2 | 1.21 -1.79 -0.38 | -0.02 0.04 0.00 | 0.03 0.00 | -1.34 -1.34", "O3 | 0.20 1.77 1.30 | -0.02 0.04 0.06 | 0.07 0.00 | -1.33 -1.33", "O4 | -1.68 -1.36 0.57 | -0.03 -0.05 0.02 | 0.05 0.00 | -1.38 -1.38", "O5 | -2.12 1.23 0.32 | -0.20 0.08 0.06 | 0.03 0.00 | -1.39 -1.38", "Zr2 | -0.53 2.35 -0.64 | 0.03 -0.16 0.05 | 0.02 0.00 | 2.73 2.65", "O6 | 0.77 -0.95 2.26 | -0.01 0.02 -0.03 | 0.01 0.00 | -1.34 -1.34", "Zr3 | 2.43 -0.29 -1.10 | -0.03 0.02 -0.02 | 0.02 0.00 | 2.73 2.72", "O7 | -1.20 -1.39 -2.06 | 0.02 -0.01 -0.01 | 0.00 0.00 | -1.39 -1.39", "Zr4 | -2.78 -0.28 -1.08 | 0.06 0.02 0.03 | 0.01 0.00 | 2.73 2.72", "O8 | -1.64 3.91 0.56 | -0.01 0.01 0.01 | 0.00 0.00 | -1.39 -1.39", "O9 | -1.20 3.83 -2.06 | -0.01 -0.04 0.00 | 0.00 0.00 | -1.39 -1.39", "Zr5 | -3.20 2.77 1.55 | -0.01 0.01 0.02 | 0.00 0.00 | 2.73 2.73"]}, "curves_in_HSE06": {"columns": "x | Q in u½Å | the cell's energy in eV above its own minimum, of H_i(0) | of H_i(-1). Brackets mark a point that the curve leaves out, as one charge's electrons are changing their state there or before it, and a dash one that wasn't obtained.", "points": ["-1.37 | -3.95 | 2.569 | –", "-1.01 | -2.91 | 1.400 | (4.418)", "-0.68 | -1.95 | 0.612 | 3.433", "-0.33 | -0.96 | 0.144 | 2.534", "0.00 | 0.00 | 0.000 | 1.665", "0.20 | 0.58 | 0.050 | 1.158", "0.40 | 1.15 | 0.201 | 0.702", "0.60 | 1.73 | 0.457 | 0.333", "0.80 | 2.30 | 0.820 | 0.088", "1.00 | 2.88 | 1.297 | 0.000", "1.26 | 3.61 | 2.066 | 0.160", "1.49 | 4.29 | (2.922) | 0.613", "1.73 | 4.98 | (3.820) | 1.406", "1.99 | 5.71 | – | 2.597"]}, "host_crystal": {"primitive_cell_Å": ["5.1534 0.0000 -0.0098", "0.0000 5.2249 0.0000", "-0.8617 0.0000 5.2606"], "supercell_matrix": [[-1, -2, -1], [1, -2, 1], [-2, 1, 1]], "nearest_image_Å": 12.5, "means_over_directions_in_r²SCAN": {"optical_permittivity": 4.86, "static_permittivity": 20.1, "mean_longitudinal_optical_phonon_meV": 87}, "masses_of_one_band_and_valley_in_HSE06": {"electron": {"density_of_states": 3.1, "harmonic_mean": 1.4}, "hole": {"density_of_states": 3.3, "harmonic_mean": 2.6}}}, "notes_on_the_results": {"notes_with_values_in_HSE06_unless_they_name_another_method": ["This H_i(0) lies 0.46 eV above the lowest that was found at that charge, and so is metastable. The level between the two charges' lowest states is at 3.02 eV from the valence band's edge.", "H_i(0) is never the lowest charge (a negative U), by at least 1.01 eV: +1 and -1 are equal at 4.03 eV from the valence band's edge.", "In HISS an atom moves by over 0.6 Å, so one straight vibration describes the change only roughly."]}, "run_times": ["HSE06 relaxation and search for lower electronic states in our DFT code, 4 runs (145 atoms): 22 to 41 s each on one H200.", "HSE06 in our DFT code: both charges' relaxations, the points of both curves, and the searches for lower electronic states (145 atoms): 179 s on one H200.", "HSE06 relaxation of the perfect supercell, and band edges in the primitive cell, in our DFT code (144 atoms): 16 s on one H200.", "HSE06 electron–phonon couplings with the band edges in our DFT code (145 atoms): 123 s on one H200.", "DD-r²SCAN in our DFT code: both charges' relaxations, the points of both curves, and the searches for lower electronic states (145 atoms): 207 s on one H200.", "DD-r²SCAN relaxation of the perfect supercell, and band edges in the primitive cell, in our DFT code (144 atoms): 24 s on one H200.", "HISS in our DFT code: both charges' relaxations, the points of both curves, and the searches for lower electronic states (145 atoms): 253 s on one H200.", "HISS relaxation of the perfect supercell, and band edges in the primitive cell, in our DFT code (144 atoms): 33 s on one H200.", "r²SCAN in our DFT code: both charges' relaxations, the points of both curves, and the searches for lower electronic states (145 atoms): 684 s on 32 vCPUs (AMD EPYC).", "r²SCAN relaxation of the perfect supercell, and band edges in the primitive cell, in our DFT code (144 atoms): 12 s on 32 vCPUs (AMD EPYC)."]}